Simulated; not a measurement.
{"what": "Decomposition of CH3CH(CH3)CH(CH3)CH3 in the gas", "formula": "C6H14", "about": "The first step by which one uncharged molecule falls into two, in the gas, which competes with atomic layer deposition. Routes of several steps, chains of radicals, reactions between molecules and those on surfaces weren't searched, and any of them can be far faster. The molecule is a precursor, a co-reactant or a possible by-product of a cycle that deposits a conductor, and may never have been made. Formulas show which atoms are joined, and no multiple bonds.", "method": {"program": "The DFT code, in Gaussian basis sets, with all electrons and scalar relativity (X2C), but for the values that are marked as in plane waves.", "search": "The learned potential OrbMol-v2 searched each species' shapes, conformers and spins. It also ranked the breaking of every bond outside a ring, and the usual eliminations, in which an atom or group moves through a ring of up to six to another that then leaves. It sought the saddles of up to six with low products. DFT followed the loss of each ligand from a metal, and what the potential found likeliest of the rest. Retro-ene steps, those that break two bonds of a ring, and most within one alkyl group weren't searched.", "structures": "The lowest few forms of each low spin, and the saddles, were relaxed in PBE0-D3(BJ), which also gave the harmonic vibrations. That used x2c-TZVPPall on C and H, and the energies' basis on other atoms.", "energies": "Single points on those structures, each with a search for lower electronic states, in x2c-TZVPPall (quadruple zeta from K on) with added diffuse functions, and with no counterpoise correction. Open shells are unrestricted, and so is a singlet where that lowers it. Each species has the spin that is lowest in ωB97M-V, which is the main method, and a saddle has the molecule's. ωB97M(2) is a double hybrid, which can fail badly for a partly filled d shell.", "CCSD(T)": "On restricted Hartree–Fock orbitals, in x2c-TZVPPall, plus MP2's change on going to x2c-QZVPPall with added diffuse functions. Hf to Hg instead have cc-pwCVTZ-PP and cc-pwCVQZ-PP, with core potentials. The valence is correlated, with any shells just under it. It isn't extrapolated to a complete basis.", "plane_waves": "Four functionals that are used on metals' surfaces are shown for comparison, and enter no rate. They are PAW single points on the same structures and spins, with 10 Å or more between periodic images, and cutoffs centred on 510 or 570 eV. RPBE has no dispersion, and optB88-vdW is close kin to rev-vdW-DF2, so their agreement shows little.", "thermal_terms": "An ideal gas of rigid rotors with unscaled harmonic vibrations, in one conformer. The entropy of modes under about 100 cm⁻¹ is damped by Grimme's formula. All the methods share these terms, and the spin–orbit shift.", "charges_and_bond_orders": "Intrinsic charges come from the DFT code's own form of intrinsic atomic orbitals, and bond orders are Wiberg–Mayer indices in similar orbitals.", "rates": "A channel with a saddle has transition-state theory's rate, with no tunnelling. One without is a rough ceiling, as no path was calculated: the equilibrium constant, times the rate at which its products would rejoin at every collision of hard spheres 5 Å across. That ceiling and kT/h cap every channel. A barrier to rejoining, a change of spin or the need to line up can make the real rate lower by powers of ten. Each is then slowed to 100 Pa of N2 by Lindemann and Hinshelwood's formula, with strong collisions and harmonic states. They're forward rates alone, and an error of 10 kJ/mol changes one 8-fold at 300 °C. The shared entropies' error can be tenfold too, and isn't in the spread."}, "check_against_measurements": "On 36 measured main-group bond enthalpies (nearly all to H, halogens or alkyls, and none of them to Ga or In), ωB97M-V is off by a mean of 10 kJ/mol (3.1%), and passes the marks that were set beforehand. Those had too few cases like this molecule's fastest channel to check it. Against 5 measured rates of silanes' and aluminium alkyls' eliminations at high pressure, the rates were off by a mean factor of 18.1 in ωB97M-V, 19.8 in PBE0-D3(BJ) and 86.0 in r²SCAN-D4. As free-energy barriers, in ωB97M-V, 8 differences between them of over 0.2 eV (0.68 on average) were 29% off, and 100% had the right sign. So ωB97M-V missed our pass mark (tenfold, with differences under 50% off and 85% right in sign). No transition metal's rate was checked, nor the slowing at low pressure.", "searched": {"starts_of_the_molecule": 24, "channels_ranked_by_the_learned_potential": 6, "saddles_sought": 2, "saddles_that_it_found": 1}, "doubts": ["Some of these results are doubtful; see the notes after them."], "channels": [{"reaction": "CH3CH(CH3)CH(CH3)CH3 → 2 CH3CHCH3", "how": "a covalent bond breaks", "products_less_the_molecule": {"enthalpy_at_298_K_kJ_per_mol": {"ωB97M-V": 346.8, "PBE0-D3(BJ)": 326.2, "r²SCAN-D4": 301.0, "ωB97M(2)": 356.9, "CCSD(T)": 352.4}, "agreement": "They agree on its sign, and span 56 kJ/mol, or 16% of ωB97M-V's.", "the_same_in_plane_waves": {"rev-vdW-DF2": 328.1, "r²SCAN+rVV10": 303.7, "optB88-vdW": 322.7, "RPBE": 271.6}, "PBE0-D3(BJ)_entropy_at_298_K_and_1_bar_J_per_mol_K": 217}, "ceiling_on_the_forward_rate_at_300_°C": {"log10_per_s_in_100_Pa_of_N2": {"ωB97M-V": -10.7, "PBE0-D3(BJ)": -8.8, "r²SCAN-D4": -6.5, "ωB97M(2)": -11.6, "CCSD(T)": -11.2}, "in_ωB97M-V": {"at_high_pressure": {"log10_per_s": -10.7, "Arrhenius_energy_kJ_per_mol": 345, "log10_of_the_prefactor_per_s": 20.7}, "log10_of_the_share_of_10_Pa_of_this_reactant_that_this_step_alone_would_split_at_equilibrium": -8.4}}}, {"reaction": "CH3CH(CH3)CH(CH3)CH3 → CH3CH(CH3)CHCH3 + CH3", "how": "a covalent bond breaks", "products_less_the_molecule": {"enthalpy_at_298_K_kJ_per_mol": {"ωB97M-V": 364.0, "PBE0-D3(BJ)": 349.4, "r²SCAN-D4": 322.5, "ωB97M(2)": 369.6, "CCSD(T)": 361.8}, "agreement": "They agree on its sign, and span 47 kJ/mol, or 13% of ωB97M-V's.", "the_same_in_plane_waves": {"rev-vdW-DF2": 351.9, "r²SCAN+rVV10": 324.7, "optB88-vdW": 344.5, "RPBE": 306.9}, "PBE0-D3(BJ)_entropy_at_298_K_and_1_bar_J_per_mol_K": 191}, "ceiling_on_the_forward_rate_at_300_°C": {"log10_per_s_in_100_Pa_of_N2": {"ωB97M-V": -13.1, "PBE0-D3(BJ)": -11.8, "r²SCAN-D4": -9.3, "ωB97M(2)": -13.6, "CCSD(T)": -12.9}, "in_ωB97M-V": {"at_high_pressure": {"log10_per_s": -13.1, "Arrhenius_energy_kJ_per_mol": 364, "log10_of_the_prefactor_per_s": 20.1}, "log10_of_the_share_of_10_Pa_of_this_reactant_that_this_step_alone_would_split_at_equilibrium": -9.5}}}, {"reaction": "CH3CH(CH3)CH(CH3)CH3 → CH3C(CH3)C(CH3)CH3 + H2", "how": "an elimination", "products_less_the_molecule": {"enthalpy_at_298_K_kJ_per_mol": {"ωB97M-V": 117.1, "PBE0-D3(BJ)": 119.9, "r²SCAN-D4": 110.2, "ωB97M(2)": 118.0, "CCSD(T)": 114.6}, "agreement": "They agree on its sign, and span 10 kJ/mol, or 8% of ωB97M-V's.", "the_same_in_plane_waves": {"rev-vdW-DF2": 97.4, "r²SCAN+rVV10": 111.7, "optB88-vdW": 95.6, "RPBE": 82.6}, "PBE0-D3(BJ)_entropy_at_298_K_and_1_bar_J_per_mol_K": 131}, "saddle": "In 48 tries the learned potential found no saddle that joins these, which doesn't show that there is none. It has no rate."}], "these_channels_together": {"conditions": "10 Pa of the vapour in 100 Pa of N2. In ωB97M-V at 300 °C the fastest is CH3CH(CH3)CH(CH3)CH3 → 2 CH3CHCH3, which has only a ceiling. It's for single molecules, with no oligomer counted.", "fastest_of_them_at_300_°C": "the same in every method", "log10_of_the_ceiling_on_the_forward_rate_per_s": {"100 °C": {"ωB97M-V": -27.6, "PBE0-D3(BJ)": -24.7, "r²SCAN-D4": -21.2, "ωB97M(2)": -29.0, "CCSD(T)": -28.4}, "200 °C": {"ωB97M-V": -17.4, "PBE0-D3(BJ)": -15.1, "r²SCAN-D4": -12.3, "ωB97M(2)": -18.5, "CCSD(T)": -18.0}, "300 °C": {"ωB97M-V": -10.7, "PBE0-D3(BJ)": -8.8, "r²SCAN-D4": -6.5, "ωB97M(2)": -11.6, "CCSD(T)": -11.2}, "400 °C": {"ωB97M-V": -6.0, "PBE0-D3(BJ)": -4.4, "r²SCAN-D4": -2.5, "ωB97M(2)": -6.8, "CCSD(T)": -6.5}}, "spread_across_methods_in_powers_of_ten": {"100 °C": 7.8, "200 °C": 6.2, "300 °C": 5.1, "400 °C": 4.3}, "°C_at_which_the_ceiling_on_the_forward_rate_reaches_0.01_per_s": {"ωB97M-V": 520, "PBE0-D3(BJ)": 475, "r²SCAN-D4": 415, "ωB97M(2)": 545, "CCSD(T)": 535}, "°C_at_which_CH3CH(CH3)CH(CH3)CH3 → 2 CH3CHCH3_alone_would_split_1%_of_10_Pa_of_its_reactant_at_equilibrium": {"ωB97M-V": 695, "PBE0-D3(BJ)": 640, "r²SCAN-D4": 565, "ωB97M(2)": 725, "CCSD(T)": 710}}, "species": [{"species": "CH3CH(CH3)CH(CH3)CH3", "spin_in_ωB97M-V": "singlet", "in_PBE0-D3(BJ)": {"bond_lengths_Å": {"C–H": [1.09, 1.1], "C–C": [1.52, 1.54]}, "dipole_moment_D": 0.15, "highest_filled_level_eV": -8.58, "orbital_gap_eV": 8.41, "zero_point_energy_kJ_per_mol": 494.6, "entropy_at_298_K_J_per_mol_K": 357, "atoms_Å": "C 0.000 0.000 0.000; H -0.604 0.806 0.423; H 0.653 0.441 -0.755; H -0.684 -0.686 -0.505; C 0.784 -0.709 1.097; H 1.402 0.045 1.600; C -0.166 -1.285 2.137; H 0.379 -1.788 2.939; H -0.853 -2.009 1.694; H -0.773 -0.497 2.588; C 1.762 -1.771 0.566; H 2.199 -2.247 1.453; C 1.091 -2.862 -0.257; H 0.684 -2.462 -1.189; H 1.813 -3.636 -0.524; H 0.276 -3.346 0.285; C 2.905 -1.144 -0.219; H 3.651 -1.895 -0.488; H 2.551 -0.693 -1.150; H 3.407 -0.365 0.360"}}, {"species": "CH3CHCH3", "spin_in_ωB97M-V": "doublet", "in_PBE0-D3(BJ)": {"bond_lengths_Å": {"C–H": [1.08, 1.09, 1.1], "C–C": [1.48]}, "atoms_Å": "C 0.000 0.000 0.000; H 0.983 -0.207 -0.439; H -0.276 -0.847 0.629; H 0.144 0.864 0.668; C -1.012 0.274 -1.046; H -2.031 -0.060 -0.892; C -0.725 1.225 -2.144; H -0.681 2.265 -1.784; H -1.482 1.189 -2.928; H 0.250 1.025 -2.601"}}, {"species": "CH3", "spin_in_ωB97M-V": "doublet", "in_PBE0-D3(BJ)": {"bond_lengths_Å": {"C–H": [1.08]}, "atoms_Å": "C 0.000 0.000 0.000; H 0.208 0.568 0.894; H -0.318 -1.029 0.076; H 0.110 0.460 -0.970"}}, {"species": "CH3CH(CH3)CHCH3", "spin_in_ωB97M-V": "doublet", "in_PBE0-D3(BJ)": {"bond_lengths_Å": {"C–H": [1.09, 1.1], "C–C": [1.48, 1.49, 1.52, 1.53]}, "atoms_Å": "C 0.000 0.000 0.000; H -0.735 -0.772 0.236; H -0.048 0.767 0.779; H 0.990 -0.472 0.092; C -0.222 0.582 -1.344; H -0.617 -0.053 -2.131; C 0.351 1.901 -1.726; H 0.138 2.608 -0.910; C 1.876 1.831 -1.866; H 2.154 1.151 -2.676; H 2.292 2.816 -2.093; H 2.345 1.471 -0.949; C -0.280 2.438 -3.003; H -0.081 1.764 -3.840; H 0.126 3.418 -3.263; H -1.362 2.533 -2.900"}}, {"species": "CH3C(CH3)C(CH3)CH3", "spin_in_ωB97M-V": "singlet", "in_PBE0-D3(BJ)": {"bond_lengths_Å": {"C–H": [1.09], "C–C": [1.34, 1.5]}, "atoms_Å": "C 0.000 0.000 0.000; H 1.014 -0.373 -0.115; H -0.016 0.662 0.872; H -0.642 -0.851 0.251; C -0.535 0.715 -1.205; C -1.938 1.195 -0.982; H -2.368 1.726 -1.826; H -2.595 0.351 -0.748; H -1.976 1.862 -0.114; C 0.155 0.902 -2.339; C -0.381 1.615 -3.544; H -0.354 0.955 -4.417; H 0.254 2.473 -3.790; H -1.399 1.978 -3.434; C 1.558 0.423 -2.561; H 1.993 -0.097 -1.712; H 2.212 1.267 -2.805; H 1.597 -0.252 -3.422"}}, {"species": "H2", "spin_in_ωB97M-V": "singlet", "in_PBE0-D3(BJ)": {"bond_lengths_Å": {"H–H": [0.74]}, "atoms_Å": "H 0.000 0.000 0.000; H -0.017 0.678 -0.309"}}], "relaxed_again_in_plane_waves": {"method": "From the same search, relaxed in rev-vdW-DF2 with the spin held, and with vibrations by finite differences. Its entropy is harmonic, at 1 bar, with softer modes raised to 50 cm⁻¹.", "species": [{"species": "CH3CH(CH3)CH(CH3)CH3", "in_rev-vdW-DF2": {"spin": "singlet", "entropy_at_298_K_J_per_mol_K": 357, "wavenumbers_cm⁻¹_(imaginary_as_negative)": "63 198 200 217 236 306 342 383 402 420 490 742 860 896 901 926 936 947 972 1056 1142 1142 1157 1175 1264 1291 1308 1322 1347 1353 1367 1374 1432 1436 1440 1452 1454 1456 1458 1476 2872 2888 2931 2931 2935 2936 2992 2992 2998 2998 3014 3016 3026 3027"}}]}, "notes_on_the_results": {"doubts": ["The total lacks CH3CH(CH3)CH(CH3)CH3 → CH3C(CH3)C(CH3)CH3 + H2, which has no rate but may be faster."]}, "run_times": ["search over shapes, conformers and spins, with the learned potential OrbMol-v2, 6 runs (2 to 20 atoms): 13 to 43 s each on 4 vCPUs (AMD EPYC).", "rev-vdW-DF2 relaxations and vibrations in plane waves, in the DFT code (20 atoms): 1,083 s on 8 vCPUs (AMD EPYC).", "single points in four functionals in plane waves, in the DFT code, 7 runs (2 to 20 atoms): 44 to 135 s each on 8 vCPUs (AMD EPYC).", "PBE0-D3(BJ) relaxations and vibrations, in the DFT code, 2 runs (18 to 20 atoms): 37 to 75 s each on 8 vCPUs (AMD EPYC, Intel Xeon).", "single points in four functionals, with PBE0's charges and bond orders, in the DFT code, 2 runs (18 to 20 atoms): 52 to 57 s each on 8 vCPUs (AMD EPYC).", "survey of the ways to fall apart, with the learned potential OrbMol-v2 (20 atoms): 24 s on 4 vCPUs (AMD EPYC).", "CCSD(T) in a triple-zeta basis, and MP2 in a quadruple-zeta one, in the DFT code, 3 runs (16 to 20 atoms): 56 to 179 s each on 16 vCPUs (AMD EPYC).", "PBE0-D3(BJ) relaxations and vibrations, in the DFT code, 4 runs (2 to 16 atoms): 4 to 111 s each on 4 vCPUs (AMD EPYC).", "single points in four functionals, with PBE0's charges and bond orders, in the DFT code, 4 runs (2 to 16 atoms): 6 to 95 s each on 4 vCPUs (AMD EPYC).", "CCSD(T) in a triple-zeta basis, and MP2 in a quadruple-zeta one, in the DFT code (10 atoms): 39 s on 8 vCPUs (AMD EPYC).", "CCSD(T) in a triple-zeta basis, and MP2 in a quadruple-zeta one, in the DFT code, 2 runs (2 to 4 atoms): 3 to 4 s each on 4 vCPUs (AMD EPYC).", "search for a saddle point, with the learned potential OrbMol-v2, 2 runs (20 atoms): 225 to 442 s each on 4 vCPUs (AMD EPYC, Intel Xeon)."]}